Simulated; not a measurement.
{"property": "core-level binding energies and their shifts (XPS)", "surface": "α-cristobalite SiO₂(101) with 4.9 single silanols per nm²", "species": "What this step leaves on the surface.", "step": "Co-reactant's ligand exchange, on α-cristobalite SiO₂(101) with 4.9 single silanols per nm²: first SiH₃(NiPr₂) binds at O–H and loses NiPr₂ as HNiPr₂; and in this step N₂H₄ replaces the grafted group's H with NHNH₂, releasing H₂", "equation": "O–SiH₃* + N₂H₄ → O–SiH₂(NHNH₂)* + H₂", "notation": "A star marks what is bound to the surface. The atoms before a grafted atom count the surface's hydrogens that its ligands have taken, and it may be bonded to more. NiPr₂ is diisopropylamido.", "molecules": ["SiH₃(NiPr₂), (diisopropylamino)silane (DIPAS)", "N₂H₄, hydrazine", "H₂, hydrogen"], "structure_from": "r²SCAN+rVV10 in our DFT code relaxed it, after a search with a learned potential. In that functional the step's energy is -1.08 eV, where a negative one is downhill. That doesn't show that the step occurs, and the product may have lower forms.", "series": ["Core levels after a step on several surfaces: first SiH₃(NiPr₂) binds at X–H and loses NiPr₂ as HNiPr₂; and in this step N₂H₄ replaces the grafted group's H with NHNH₂, releasing H₂, changing the surface", "Core levels after a step on α-cristobalite SiO₂(101) with 4.9 single silanols per nm²: first SiH₃(NiPr₂) binds at O–H and loses NiPr₂ as HNiPr₂; and in this step HY replaces the grafted group's H with Y, releasing H₂, changing the molecule HY"], "slab": "The slab was cut from the bulk crystal, with two sheets of tetrahedra. Its lowest layers are held at the bulk's places, and their cut bonds are capped with H. Its top was annealed with the learned potential PET-MAD-S 1.6, and r²SCAN+rVV10 then chose among several forms. Here its cell has 64 O, 33 Si, 20 H and 2 N in all, on 1.63 nm², which makes 0.61 of the added species per nm².", "definition": "A binding energy is the energy that takes one electron out of that atom's core shell, with the other electrons relaxed and the nuclei held, as in the main line of an X-ray photoelectron spectrum (XPS). It counts from the clean face's vacuum level, with the substrate's own lines held where they are on the clean face, as spectra are aligned in practice. A measured spectrum counts from the sample's Fermi level, and so lies several eV lower, so it's the distances between the lines here, the substrate's included, that compare with one. A shift is this line less the other, so that a positive one is a higher binding energy. Its initial-state part is the change in the depth of the shell's Kohn–Sham level without a hole, and its final-state part is the rest, which is negative where the hole is better screened. Satellites, multiplets and vibrations are left out.", "method": "Plane-wave PAW DFT in VASP 6.6.1, in r²SCAN, HSE06 and PBEsol, all on that one structure, with a cutoff of 450 eV, real-space projectors, Gaussian smearing of 0.05 eV, the Γ point, and the Coulomb kernel cut off across the vacuum. The PAW files are O, Si_GW, H and N_GW. Each energy is the difference of two self-consistent total energies, with and without the hole (ΔSCF). The hole is spherical and has no spin, and the rest of the core is frozen. The runs have no spin. The electron leaves the slab. Our own classical correction turns the thin slab, with a hole in every cell, into a thick solid with one hole. It treats the hole as a charge in a layered dielectric (after Komsa and Pasquarello, Phys. Rev. Lett. 110, 095505, 2013), whose permittivity is the slab's own answer to a field in r²SCAN. With a hole the bands' fillings are held, with few or no empty bands, so VASP's warnings of too few bands and of their order are expected. The energy is minimised until a step gains under 3 meV, or for at most 16 steps (twice, if those still gain over 30), in PBEsol from the ground state's orbitals, and then in each other functional from the last one's. That aims at the state which grows out of the ground state, though where the hole pulls an empty level down, electrons can drift into it. Charges are Bader's, from critic2, and count the hole's own. They're only a rough guide to a shift, since a hole makes its atom's basin swell, and the border between two atoms of one element moves easily. So a species' gain of Bader electrons overstates what the hole draws from the slab, most of all where its atom is bonded to the surface. A bond here is a distance within about 0.4 Å of the sum of two covalent radii. For H that is 0.3 Å, so a line's fragment may be named without an H that bridges to the surface.", "scale": "The calculation gives only differences, so each functional is made to match one measured line of each element, which no shift depends on: Si 2p3/2 at 107.1 eV in SiH4 gas (our estimate from the 107.3 eV that Ozaki et al., 2016 give for Si 2p, which we take for the doublet's centre); N 1s at 405.52 eV in NH3 gas (as given by Jana and Herbert, 2023); O 1s at 539.9 eV in H2O gas (as given by Ozaki et al., 2016).", "known_errors": "Our lab check was on OH, water and small molecules on oxides, half of them on TiO₂. r²SCAN missed 14 measured shifts between two lines of one element in one sample by 0.30 eV on average, or 11% of their mean size (HSE06 by 0.31 eV and PBEsol by 0.29 eV), and by 1.1 at most, and had the right sign in 14 of the 14 of 0.2 eV or more. It missed 4 distances between lines of unlike elements by 0.34 eV on average, or 0.16% (HSE06 by 0.26 eV and PBEsol by 0.53 eV), and by 0.5 at most. That met our own marks. It had no case like this one, with such a species on this sort of substrate, so these values' errors may be larger. On the molecules by which we chose the PAW files, r²SCAN's shifts differed on average from those of all-electron PySCF, whose whole core relaxes, by 0.18 eV for Si (7%; 6 molecules; 0.11 eV in the final-state part alone), 0.04 eV for N (1%; 8 molecules; 0.02 eV in the final-state part alone) and 0.03 eV for O (2%; 8 molecules; 0.05 eV in the final-state part alone). In tests on a few insulators and semiconductors, a line moved by 0.03 eV on average and 0.16 at most with the holes twice as far apart, at the same coverage (21 holes, in PBEsol); by 0.03 eV on average and 0.10 at most with a thicker slab (9 holes, in PBEsol); by 0.01 eV on average and 0.08 at most with a finer k-mesh (15 holes, in PBEsol); by 0.03 eV on average and 0.13 at most with a cutoff of 600 eV and exact projectors (9 holes, in r²SCAN). Between our thin slabs of one compound, the distance of the substrate's own lines from each other varies by up to about 0.4 eV (0.7 in SrTiO₃). No shift of a surface species from a free molecule was checked against measurements, and such a one also has the error of the face's vacuum level. The lines are for this coverage, and include the field of the species in the other cells. In three PBEsol tests outside metals, a quarter of the coverage moved a line by 0.14 to 0.37 eV, or 14 to 27% of the species' change to the vacuum level. A line also depends on its structure: bonds 0.02 Å shorter moved one molecule's Hf 4f by 0.22 eV.", "substrate": {"about": "Its own lines are of a hole on one atom near the clean slab's middle, which is only 4 Å under its outermost atoms, moved by their initial-state shifts to the mean of that element's atoms there.", "binding_energy_eV": {"Si 2p3/2": {"r²SCAN": 108.64, "HSE06": 108.69, "PBEsol": 108.4}, "O 1s": {"r²SCAN": 537.97, "HSE06": 537.95, "PBEsol": 537.94}}, "electronic_permittivity_in_the_slab's_middle_in_r²SCAN": 2.2, "change_of_the_vacuum_level_from_the_clean_face's_in_r²SCAN_eV": -0.41}, "lines": [{"line": "Si 2p3/2", "atom": "Si1", "which_is": "Si in H5N2Si, bonded to 2 H and N, and to O of the surface", "atoms_like_it_with_itself": 1, "bond_lengths_ang": {"H": [1.48, 1.48], "N": [1.71], "surface O": [1.63]}, "height_over_the_clean_face's_outermost_heavy_atom_ang": 1.3, "binding_energy_eV": {"r²SCAN": 107.43, "HSE06": 107.47, "PBEsol": 107.3}, "shifts": [{"from": "the substrate's own line", "eV": {"r²SCAN": -1.21, "HSE06": -1.22, "PBEsol": -1.1}, "initial-state_part_in_r²SCAN_eV": -1.2, "final-state_part_in_r²SCAN_eV": -0.01}, {"from": "free SiH3(NiPr2)'s Si bonded to 3 H and N", "eV": {"r²SCAN": 1.02, "HSE06": 1.02, "PBEsol": 0.92}, "initial-state_part_in_r²SCAN_eV": 1.35, "final-state_part_in_r²SCAN_eV": -0.33}], "in_r²SCAN": {"bader_charge_without_and_with_the_hole_e": [2.91, 2.54], "species'_gain_of_bader_electrons_with_the_hole": 0.22, "correction_for_the_hole's_images_already_included_eV": 2.19}}, {"line": "N 1s", "atom": "N2", "which_is": "N in H5N2Si, bonded to 2 H and N", "atoms_like_it_with_itself": 1, "bond_lengths_ang": {"H": [1.01, 1.02], "N": [1.43]}, "hydrogen_bonds": ["accepted from O, 1.71 Å from the H", "donated to O, 2.27 Å from the H"], "height_over_the_clean_face's_outermost_heavy_atom_ang": 1.6, "binding_energy_eV": {"r²SCAN": 406.28, "HSE06": 406.32, "PBEsol": 406.29}, "shifts": [{"from": "free N2H4's N bonded to 2 H and N", "eV": {"r²SCAN": 0.32, "HSE06": 0.33, "PBEsol": 0.29}, "initial-state_part_in_r²SCAN_eV": 1.55, "final-state_part_in_r²SCAN_eV": -1.23}], "in_r²SCAN": {"bader_charge_without_and_with_the_hole_e": [-0.82, -0.93], "species'_gain_of_bader_electrons_with_the_hole": 0.13, "correction_for_the_hole's_images_already_included_eV": 2.23}}, {"line": "N 1s", "atom": "N3", "which_is": "N in H5N2Si, bonded to H, N and Si", "atoms_like_it_with_itself": 1, "bond_lengths_ang": {"H": [1.01], "N": [1.43], "Si": [1.71]}, "height_over_the_clean_face's_outermost_heavy_atom_ang": 2.1, "binding_energy_eV": {"r²SCAN": 405.33, "HSE06": 405.36, "PBEsol": 405.39}, "shifts": [{"from": "free N2H4's N bonded to 2 H and N", "eV": {"r²SCAN": -0.63, "HSE06": -0.64, "PBEsol": -0.61}, "initial-state_part_in_r²SCAN_eV": 0.8, "final-state_part_in_r²SCAN_eV": -1.43}], "in_r²SCAN": {"bader_charge_without_and_with_the_hole_e": [-1.16, -1.05], "species'_gain_of_bader_electrons_with_the_hole": 0.11, "correction_for_the_hole's_images_already_included_eV": 2.25}}, {"line": "O 1s", "atom": "O4", "which_is": "surface O bonded to Si, and to Si of the species", "atoms_like_it_with_itself": 1, "bond_lengths_ang": {"Si": [1.6], "species Si": [1.63]}, "height_over_the_clean_face's_outermost_heavy_atom_ang": -0.3, "binding_energy_eV": {"r²SCAN": 537.83, "HSE06": 537.78, "PBEsol": 537.81}, "shifts": [{"from": "the substrate's own line", "eV": {"r²SCAN": -0.14, "HSE06": -0.17, "PBEsol": -0.13}, "initial-state_part_in_r²SCAN_eV": -0.11, "final-state_part_in_r²SCAN_eV": -0.03}], "in_r²SCAN": {"bader_charge_without_and_with_the_hole_e": [-1.64, -0.92], "correction_for_the_hole's_images_already_included_eV": 2.06}}], "agreement_of_the_functionals": {"shifts_whose_sign_they_agree_on": 5, "shifts_whose_sign_they_disagree_on": 0, "their_mean_span": "0.07 eV, or 10% of the shifts' mean size"}, "clean_face's_top_atoms'_binding_energies_in_r²SCAN_eV": ["O bonded to H and Si, 0.3 Å deep: 538.52", "Si bonded to 4 O, 1.4 Å deep: 108.74", "O bonded to 2 Si, 1.3 Å deep: 538.13", "Si bonded to 4 O, 1.8 Å deep: 108.64", "O bonded to 2 Si, 1.9 Å deep: 538.04", "Si bonded to 4 O, 2.3 Å deep: 108.73", "O bonded to 2 Si, 2.9 Å deep: 537.98", "Si bonded to 4 O, 2.9 Å deep: 108.63"], "structure": {"about": "In Å, with z along the outward normal. The atoms with lines are numbered, and the rest of the species and the slab's nearest atoms follow.", "cell_ang": [[12.857, 0.0, 0.0], [-2.052, 12.692, 0.0], [0.0, 0.0, 21.0]], "atoms": ["Si1 0.00 0.00 0.00", "N2 1.85 1.92 0.31", "N3 1.30 0.71 0.85", "O4 0.38 -0.26 -1.57", "H -0.26 -1.28 0.70", "H -1.16 0.91 0.02", "H 2.00 0.13 1.29", "H 2.67 1.69 -0.25", "H 2.15 2.51 1.07", "Si 0.31 -0.88 -3.04", "H 0.76 2.83 -0.64", "O 4.04 0.13 -1.17", "H -2.13 2.95 -1.23", "O 0.91 0.22 -4.08", "O 1.18 -2.23 -3.11", "O -1.20 -1.31 -3.45", "O 0.09 3.36 -1.17", "O 2.89 1.64 -2.99", "H 3.93 -0.82 -1.14", "Si 4.23 0.80 -2.64", "O -3.04 2.97 -1.56", "Si 1.70 1.63 -4.09", "O -2.50 0.91 -3.15"]}, "run_times": ["the ground state of a slab in VASP, in PBEsol and then r²SCAN and then HSE06, with its answer to a field (119 atoms): 970 s on 16 vCPUs (AMD EPYC).", "a core hole of a slab in VASP, in PBEsol and then r²SCAN and then HSE06, 4 runs (119 atoms): 660 to 927 s each on 16 vCPUs (AMD EPYC)."]}